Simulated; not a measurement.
{"formula": "CuTiSnS4", "space_group": "Imma", "property": "Mössbauer parameters", "of": {"nucleus": "119Sn"}, "method": {"name": "r²SCAN", "program": "dft", "known_error": "In our tests its isomer shifts missed 27 measured ones by 0.12 mm/s on average, and its splittings were typically a quarter off, and too large for tin(II)."}, "notes": ["The parameters are for atoms at rest. Velocities are for the γ ray of 23.87 keV. The splitting has the sign of eQVzz, for the excited level's tabulated quadrupole moment Q of −132 mb (Stone, IAEA, INDC(NDS)-0833, 2021).", "The hyperfine field rests on the calculated magnetic order, leaves out its orbital and dipolar parts, and isn't given as a value. At Sb in Pd₂MnSb it was 15% too large (Phys. Rev. C 13, OSTI 7362589).", "The isomer shift is against CaSnO₃ or SnO₂, from the density at the nucleus by a straight line that is fitted to the measured shifts of 27 sites. How well it ranks similar crystals hasn't been tested.", "Spin–orbit coupling is left out, which can move the gradients at and beside Sn. In our tests it moved some heavy elements' by next to nothing, and Bi's in Bi₂Se₃ by over half.", "The gradients are those of the magnetic state, whose order, uneven filling of the orbitals or slight distortion can give a site a gradient or an asymmetry that the structure's symmetry forbids.", "The remaining notes are on the crystal's structure and ground state.", "Without a U, r²SCAN can turn an insulating sulfide or selenide with moments into a metal, as r²SCAN did GaV₄S₈ in our tests, though most such metals had no gap in HSE06 either."], "caution": "The crystal's structure or ground state is in some doubt; see the notes after the results.", "structure": {"cell": {"a": 7.121, "b": 7.367, "c": 10.431}, "sites": [["Cu", "4e", 0, 0.25, 0.6298], ["Ti", "4c", 0.25, 0.25, 0.25], ["Sn", "4a", 0, 0, 0], ["S", "8h", 0, 0.0141, 0.2491], ["S", "8i", 0.2427, 0.25, 0.4842]], "relaxed_in": "r²SCAN", "starting_structure": "a calculated one from the Materials Project"}, "values": {"sites": {"Sn": {"isomer_shift_mm_per_s": 1.96, "quadrupole_splitting_mm_per_s": 0.09, "Vzz_1e21_V_per_m2": -1.11, "asymmetry": 0.44, "Vzz_axis": "at 57° to its shortest bond (to S)", "contact_hyperfine_field_T": null}}}, "ground_state": {"method": "r²SCAN", "program": "dft", "energy_above_hull_meV_per_atom": 21, "magnetic_order": "antiferromagnetic"}, "notes_on_the_results": {"notes": ["At Sn, a coarser mesh of k-points changes the quadrupole splitting by 0.01 mm/s.", "At Sn the calculation gives a contact hyperfine field of zero.", "By Löwdin's projections, Sn's valence shell holds 1.37 s and 1.90 p electrons, of which the p orbital along the axis of Vzz holds 0.63 electrons, and the two across it 0.63 each on average. These counts move charge from anions to cations, so they compare only between sites with like neighbours, and to about 0.03 electron. In our tests an imbalance of under 0.2 electron followed the gradient poorly. In a few test crystals an s electron was worth about +3.6 mm/s of shift, and a p electron −0.4.", "The remaining notes are on the crystal's structure and ground state.", "DFT often gives a metal weak moments that the real one lacks, so this one's may not be real."]}, "run_times": {"this_property": ["r²SCAN single point with electric field gradients, 2 runs (28 atoms, spin-polarised): 44 s (96 k-points) and 64 s (200 k-points) on 16 vCPUs (AMD EPYC).", "r²SCAN single point (28 atoms, 192 k-points, spin-polarised): 1.7 min on 16 vCPUs (AMD EPYC).", "Together these used 56 vCPU-minutes."]}}